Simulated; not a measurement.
{"formula": "LaIr3Ga2", "space_group": "P6/mmm", "property": "optical response and colour of a metal", "method": {"name": "r²SCAN", "program": "dft", "known_error": "In our tests on 21 metals, its reflectance near 633 nm missed the measured one by 4 percentage points in the median, but by 19 to 28 in copper, TiN and AuAl₂, and in an earlier test by 38 in VN."}, "notes": ["The spectrum is that of independent particles, without local fields or spin–orbit coupling. The free electrons' damping isn't calculated, but taken as 0.1 eV. The transitions between bands are smeared by 0.1 eV, and their lifetimes, which would smooth peaks and dips, are left out.", "A reflectance is a flat surface's at normal incidence, and the colour is that of its mirror reflection in daylight. They and ε are means over polarisations. The film is free-standing and has that mean ε, and the sunlight is AM1.5G. The sphere is far smaller than the wavelength, and a value for a range is a mean over photon energy.", "r²SCAN misplaces the f levels of La, so the transitions from or to them are unreliable.", "The lowest plasmon is taken as the first energy at which ε₁ rises through zero with an ε₂ under 2, or under 5 if that zero is sharp. The strongest peak of energy loss can lie far higher. Over 8 eV ε₁ often grazes zero, so the plasmon can be many eV wide, and another zero could have counted. Its energy hasn't been tested against measurement."], "values": {"unscreened_plasma_energy_of_free_electrons_eV": 5.49, "least_unscreened_plasma_energy_over_polarisations_eV": 3.49, "polarisation_of_plasmon_and_onset": "along c", "lowest_plasmon_eV": 13.31, "interband_onset_eV": null, "reflectance_percent": {"450 nm": 53, "550 nm": 59, "633 nm": 61, "650 nm": 62}, "permittivity_at_633_nm": {"ε1": -5.0, "ε2": 15}, "interband_ε2": {"0.5 eV": 18, "0.75 eV": 52, "1 eV": 47, "1.25 eV": 39, "1.5 eV": 19, "2 eV": 14, "3 eV": 9.7, "5 eV": 6.4}, "plasmonic_quality_−ε1/ε2_at_633_nm": 0.34, "colour_CIELAB": {"L*": 82, "a*": -2, "b*": 5, "C*": 5}, "sunlight_absorbed_by_an_opaque_piece_percent": 36, "daylight_through_a_10_nm_film_percent": 28, "width_of_hyperbolic_range_eV": 0.0, "absorption_of_a_small_sphere_in_water_um2_per_um3": {"400 to 700 nm": 20, "700 to 1350 nm": 4.1}, "mean_interband_ε2_from_800_to_2500_nm": 38}, "structure": {"cell": {"a": 5.628, "c": 3.863}, "sites": [["La", "1a", 0, 0, 0], ["Ir", "3g", 0.5, 0, 0.5], ["Ga", "2c", "1/3", "2/3", 0]], "relaxed_in": "r²SCAN", "starting_structure": "a calculated one, made by putting other elements into a structure from the Materials Project or the Crystallography Open Database and relaxing it with the learned potential PET-OMat"}, "ground_state": {"method": "r²SCAN", "program": "dft", "energy_above_hull_meV_per_atom": 0, "magnetic_order": "none"}, "notes_on_the_results": {"notes": ["The DFT code found the electrons' ground state again for the spectrum, with its own PAW datasets, at the structure that an earlier build had relaxed. The spectrum's ε₁ includes, at each photon energy, the part from the empty bands above those that are summed, and from the atoms' cores where their datasets allow that.", "The free electrons' plasma energy is 5.49 eV (3.5 across c and 8.1 along c). The plasmon is given for light polarised along c, where the crystal conducts best. That polarisation's ε₁ first rises through zero at 3.02 eV, but with an ε₂ of 6.3 that is too damped to count as a plasmon. The lowest zero that is sharp, or has little loss, is the plasmon at 13.31 eV.", "Up to 8 eV, the mean ε₂ of the transitions between bands has local peaks of 54 at 0.9 eV and 8.9 at 6.1 eV. For light polarised along c, the ε₂ of the transitions between bands is already over 1 at 0.3 eV, the lowest energy that is looked at, so no onset is given. A clear window, in which it stays under 1 just above the plasmon, is looked for only where the plasmon lies under 5 eV.", "At 633 nm, by axis, ε is 1.7 + 18i across c and −18 + 8.7i along c. Depending on the polarisation, it reflects 50% across c and 83% along c, a contrast of 33 points.", "Between 0.5 and 5 eV, a small sphere of it in water absorbs with its most prominent peak at 4.16 eV, where its cross-section for each volume is 65 μm² per μm³ and ε is −2.5 + 6.2i for the polarisation that absorbs most. The sphere's plasmon needs ε₁ near −3.5 and a small ε₂.", "From 6.10 eV to 7.51 eV, ε₁ is negative for one polarisation and positive for another, and that is the widest of several such stretches. But to count as hyperbolic it has to be larger in size than ε₂ in both, and no such range is 0.05 eV wide. Within that stretch it comes nearest at 6.76 eV, where ε is 2.0 + 6.8i across c and −2.8 + 5.3i along c.", "ε₁ only grazes zero at the plasmon of 13.31 eV, so a small change in ε₁ would remove that crossing. At energies just above the plasmon it stays under 0.03, and it turns negative again at 13.42 eV. Its widest positive stretch after that is from 14.57 eV to 18.65 eV."]}, "run_times": {"this_property": ["r²SCAN single point with independent-particle optics (6 atoms, 704 k-points, 59 empty bands, k·p interpolation between the k-points): 27 s on 16 vCPUs (Intel Xeon)."]}}